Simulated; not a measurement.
{"formula": "BaRu(BO3)2", "space_group": "R-3c", "property": "Mössbauer parameters", "of": {"nucleus": "99Ru"}, "method": {"name": "r²SCAN", "program": "dft", "known_error": "In our tests its isomer shifts missed 11 measured ones by 0.06 mm/s on average, of a range of 1.9."}, "notes": ["The parameters are for atoms at rest. Velocities are for the γ ray of 89.4 keV. The coupling is eQVzz, for the excited level's tabulated quadrupole moment Q of +231 mb (Stone, IAEA, INDC(NDS)-0833, 2021).", "The hyperfine field rests on the calculated magnetic order, leaves out its orbital and dipolar parts, which can be as large, and isn't given as a value. In our tests on two oxides, with parallel spins, it was 0.9 and 2.9 times the measured one.", "The isomer shift is against Ru metal, from the density at the nucleus by a straight line that is fitted to the measured shifts of 11 sites. Four of those are complex ions, which we calculated in salts of our own choice. We haven't compared this nucleus's calculated couplings with measured ones.", "The gradients are those of the magnetic state, whose order, uneven filling of the orbitals or slight distortion can give a site a gradient or an asymmetry that the structure's symmetry forbids.", "The gradient at Ru depends on how its open d shell is filled, which spin–orbit coupling, left out here, can change. In our tests on four salts of Fe with nearly degenerate d orbitals, the splittings were mostly 1.6 to 3 times too large.", "The remaining notes are on the crystal's structure and ground state.", "r²SCAN can choose the wrong magnetic order, or give one to a crystal that really has none."], "caution": "The crystal's structure or ground state is in some doubt; see the notes after the results.", "structure": {"cell": {"a": 5.008, "c": 34.164}, "sites": [["Ba", "6a", 0, 0, 0.25], ["Ru", "6b", 0, 0, 0], ["B", "12c", 0, 0, 0.1356], ["O", "36f", 0.0298, 0.4388, 0.2996]], "relaxed_in": "r²SCAN", "starting_structure": "a calculated one from the Open Quantum Materials Database"}, "values": {"sites": {"Ru": {"isomer_shift_mm_per_s": -0.3, "quadrupole_coupling_mm_per_s": -1.63, "Vzz_1e21_V_per_m2": -21.0, "asymmetry": 0, "Vzz_axis": "along c", "contact_hyperfine_field_T": null}}}, "ground_state": {"method": "r²SCAN", "program": "dft", "energy_above_hull_meV_per_atom": 69, "magnetic_order": "antiferromagnetic"}, "notes_on_the_results": {"notes": ["At Ru the calculation gives a contact hyperfine field of size 37.4 T.", "By Löwdin's projections, Ru's d orbitals hold 6.10 electrons, and dxy + dx²−y² − (dxz + dyz)/2 − dz² is −0.55, with z along the axis of Vzz. These counts move charge from anions to cations, so they compare only between sites with like neighbours, and to about 0.03 electron. A positive imbalance makes Vzz more positive, but uneven p orbitals, which aren't counted, often outweigh it.", "The remaining notes are on the crystal's structure and ground state.", "Without a U, the gap in r²SCAN of a compound with moments on an open d shell can be several times too narrow.", "The ground state leaves out spin–orbit coupling, which is strong on Ru, and can change or remove the moments, and with them the order and any gap."]}, "run_times": {"this_property": ["r²SCAN single point with electric field gradients (20 atoms, 200 k-points, spin-polarised): 29 s on 16 vCPUs (Intel Xeon).", "r²SCAN single point (20 atoms, 200 k-points, spin-polarised): 31 s on 16 vCPUs (Intel Xeon).", "Together these used 16 vCPU-minutes."]}}